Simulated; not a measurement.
{"formula": "IrBiSb", "space_group": "P2_1/c", "property": "effective masses", "method": {"name": "r²SCAN without spin–orbit coupling or phonons, as the bare bands' conductivity masses, averaged over each edge's carriers at 300 K", "program": "The DFT code and BoltzTraP2 26.3.1", "known_error": "Our tests don't cover masses that fail their checks, or that are from a gap under 0.1 eV."}, "notes": ["Carrier masses, by BoltzTraP2 on the DFT code's bands in r²SCAN without spin–orbit coupling, whose gap is 0.07 eV. They are averaged over the carriers in all of a band edge's valleys at 300 K, with one relaxation time. Below, k is in the reciprocal axes of the conventional cell. The figures in these notes are only a guide, and aren't given as values.", "The remaining notes are on the crystal's structure and ground state.", "Without spin–orbit coupling, the gap in r²SCAN of a compound of Pb, Bi or Po can be far wider than the real one, as it is in PbTe and Bi₂Te₃."], "caution": "Some of these results are doubtful; see the notes after them.", "structure": {"cell": {"a": 6.804, "b": 6.716, "c": 6.877, "beta": 114.97}, "sites": [["Ir", "4e", 0.2182, 0.0074, 0.2076], ["Bi", "4e", 0.351, 0.6362, 0.1263], ["Sb", "4e", 0.1524, 0.1391, 0.8278]], "relaxed_in": "r²SCAN", "starting_structure": "a calculated one, made by putting other elements into a structure from the Materials Project or the Crystallography Open Database and relaxing it with the learned potential PET-OMat"}, "values": {"electron_mass_mₑ": null, "hole_mass_mₑ": null}, "ground_state": {"method": "r²SCAN", "program": "dft", "energy_above_hull_meV_per_atom": 0, "magnetic_order": "none"}, "notes_on_the_results": {"notes": ["Electrons, whose edge lies at the zone-boundary point k = (0.5, 0.5, −0.5): 0.19 mₑ along b, 0.30 along [10−1] and 0.85 along [101], with a harmonic mean of 0.30. Their density-of-states mass, with all bands and valleys, is 0.83 mₑ. Two bands meet at the edge, to within 5 meV.", "Holes, whose edge lies at a point near k = (0.41, 0, −0.27): 0.14 mₑ at 5° from [10−1], 0.27 along b and 1.10 at 6° from [101], with a harmonic mean of 0.25. Their density-of-states mass, with all bands and valleys, is 0.68 mₑ. At the edge's own wavevector, the next band lies 0.95 eV lower. Among the states within 0.1 eV of the edge, that vertical distance falls to about 0.55 eV.", "With a gap under 0.1 eV the masses are unsure, since a slight error in the levels could close it, or change a light mass greatly."]}, "run_times": {"this_property": ["r²SCAN single point with band energies, 6 runs (12 atoms, 96 k-points): from 11 s (bands at 60 k-points) to 28 s (bands at 320 k-points) on 16 vCPUs (AMD EPYC), summing to 2.1 min.", "r²SCAN single point with band energies (12 atoms, 96 k-points, bands at 2 k-points): 16 s on 4 vCPUs (AMD EPYC).", "BoltzTraP2, band interpolation and Boltzmann transport (12 atoms, 6 bands, 766 irreducible k-points): 31 s on 4 vCPUs (AMD EPYC).", "Together these used 37 vCPU-minutes."]}}